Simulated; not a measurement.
{"formula": "Zr1.875Rh1.125N4", "space_group": "Pnma", "property": "random alloy", "of": {"alloy": "(Zr1-xRhx)3N4", "x": 0.375}, "method": {"name": "r²SCAN on a special quasirandom cell of 56 atoms, at 0 K and without the entropy of mixing", "program": "The DFT code, and icet 4.0 for the arrangement", "known_error": "We have no test on such alloys, and in our tests on eight alloys of two metals, the mixing energy missed the measured or fitted one by 17 meV per atom on average, and by 48 in Cu–Au."}, "notes": ["In our tests on metals, r²SCAN made strong magnets' moments 14% too large on average, and gave moments to many that have no magnetic order, which can also shift a mixing energy.", "Without a U, r²SCAN's gap in a compound with moments on an open d shell can be several times too narrow, or missing.", "Spin–orbit coupling is left out, though it is strong on Rh, and can change or remove the moments, and with them the order and any gap.", "The distances are means over each shared site's 6 nearest atoms.", "Rh is spread evenly over 3 kinds of site, though real atoms may prefer one.", "The formation energy is relative to ω-Zr (lower in r²SCAN than its usual form), fcc Rh and N₂ molecules."], "values": {"mixing_energy_meV_per_atom": 100.7, "interaction_parameter_eV_per_shared_site": 1.003, "formation_energy_eV_per_atom": -0.782, "net_spin_moment_μB_per_atom": 0.06, "mean_sizes_of_spin_moments_in_atomic_spheres_μB": {"Rh": 0.17}, "density_g_per_cm3": 7.04, "volume_Å3_per_atom": 11.55, "volume_above_vegards_law_percent": -0.7, "mean_nearest_neighbour_distances_Å": {"Zr–N": 2.22, "Rh–N": 2.15}}, "structure": {"cell": {"a": 9.663, "b": 3.162, "c": 10.593}, "sites": [[{"Zr": 0.625, "Rh": 0.375}, "4c", 0.0732, 0.25, 0.1175], [{"Zr": 0.625, "Rh": 0.375}, "4c", 0.1016, 0.25, 0.5987], [{"Zr": 0.625, "Rh": 0.375}, "4c", 0.2234, 0.25, 0.8543], ["N", "4c", 0.0073, 0.25, 0.7754], ["N", "4c", 0.2634, 0.25, 0.2128], ["N", "4c", 0.3559, 0.25, 0.482], ["N", "4c", 0.3974, 0.25, 0.9687]], "relaxed_in": "r²SCAN", "starting_structure": "one between the relaxed Zr3N4 and Rh3N4, both begun in the structure of Zr3N4, which is a calculated one from the Materials Project"}, "ground_state": {"method": "r²SCAN", "program": "dft", "energy_above_hull_meV_per_atom": 351}, "notes_on_the_results": {"notes": ["The cell has no gap in r²SCAN, so HSE06 wasn't run.", "Rh3N4 keeps this space group, but differs much from Zr3N4 in its atoms' places or its cell's shape, and the mixing energy and Vegard's law are taken from that form.", "Among measured and predicted phases the hull is of Zr3N4 (Pnma), solid N2 (Pa-3) and Rh, and lies 250 meV per atom below those end members.", "The mixing energy takes the end members on the cell's own k-points, and would be 100.7 meV per atom with them on their usual meshes. In our tests on small cells of metals, the k-points left errors of up to 4 meV per atom in the mixing energy.", "The cell's spins were started in the ferromagnetic order that was found for Rh3N4. No other start was tried, so a lower state may exist, and a real alloy's spins may be disordered. The mixing energy is taken from each end member's own lowest state, which for Zr3N4 has no moments.", "The structure is the supercell's average, in Zr3N4's symmetry, and the atoms lie up to 0.47 Å from its sites. A learned potential took the relaxation's first steps, and DFT finished it."]}, "run_times": {"this_property": ["r²SCAN single point (28 atoms, 32 k-points, spin-polarised): 23 s on 4 vCPUs (AMD EPYC).", "r²SCAN single point (28 atoms, 108 k-points): 11 s on 16 vCPUs (AMD EPYC).", "r²SCAN relaxation (28 atoms, 32 k-points, 6 steps): 8 s on 16 vCPUs (AMD EPYC).", "r²SCAN single point with band energies (28 atoms, 32 k-points, bands at 71 k-points): 11 s on 16 vCPUs (AMD EPYC).", "r²SCAN single point with band energies (28 atoms, 32 k-points, bands at 15 k-points): 12 s on 4 vCPUs (AMD EPYC).", "The learned potential PET-MAD, first guess at the structure, which DFT may not use (28 atoms): 15 s on 4 vCPUs (Intel Xeon).", "r²SCAN single point, 3 runs (28 atoms): from 18 s (108 k-points, light settings) to 43 s (40 k-points, spin-polarised) on 4 vCPUs (AMD EPYC), summing to 89 s.", "r²SCAN single point, 24 runs: from 13 s (28 atoms, 108 k-points, spin-polarised, light settings) to 5.8 min (56 atoms, 144 k-points, spin-polarised) on 16 vCPUs (AMD EPYC), summing to 22 min.", "r²SCAN relaxation, 10 runs: from 8 s (28 atoms, 48 k-points, 2 steps) to 5.9 min (56 atoms, 72 k-points, spin-polarised, 6 steps) on 16 vCPUs (AMD EPYC), summing to 19 min.", "r²SCAN single point with band energies (28 atoms, 288 k-points, bands at 231 k-points, spin-polarised): 3.7 min on 16 vCPUs (AMD EPYC).", "The learned potential PET-OMat, relaxations of the shaken end members, with the choice of their supercell (56 atoms): 33 s on 4 vCPUs (Intel Xeon).", "icet and the learned potential PET-OMat, search for a special quasirandom structure, and its relaxation to start DFT from (56 atoms): 50 s on 4 vCPUs (Intel Xeon).", "r²SCAN relaxation, unconverged, 2 runs (56 atoms, 72 k-points, spin-polarised): 9.7 min (7 steps) and 9.7 min (6 steps) on 16 vCPUs (AMD EPYC).", "Together these used 18 vCPU-hours.", "Its runs, timed or not, include those on its pure end members."]}}